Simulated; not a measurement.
{"property": "hyperfine couplings of a paramagnetic defect, as ESR and ENDOR would see them", "host": "rutile GeO₂", "formula": "GeO2", "defect": "Sb on a site of Ge next to a vacancy of Ge", "symbol": "Sb_Ge–v_Ge", "charge": -2, "spin_S": "1/2", "method": "Every coupling is calculated by DFT, and not measured, in the plane-wave PAW program VASP 6.6.1 (a patched build), with the tensors as in Szász, Hornos, Marsman and Gali (Phys. Rev. B 88, 075202). Each is under its method's name: the screened hybrid HSE06; DD-PBE0, an unscreened hybrid with a share of 1/ε∞ = 0.249 of exact exchange (with ε∞ from r²SCAN in our DFT code); the meta-GGA r²SCAN; or the GGA PBEsol. With less exact exchange a trapped carrier tends to spread further. The cell has 144 sites, on r²SCAN's lattice from our DFT code, with the Γ point alone, a cutoff of 400 eV and the PAW files Ge_d_GW, O and Sb_d_GW. The starting structure and the spin came from an earlier search over sites, shapes and spins, in r²SCAN and HSE06 in our DFT code. HSE06 relaxed it at that spin, aiming at forces under 0.05 eV/Å. Each method was then made self-consistent at that one structure and spin, from HSE06's orbitals. The contact term includes VASP's perturbative term for the core's polarisation at O, which VASP finds with a GGA's potential in every method. It leaves out the frozen core's polarisation at Ge and Sb. The calculation is scalar-relativistic, with no spin–orbit coupling, and so has no g shift and no orbital term. It has no vibrations either. Nuclear spins, moments and abundances are from EasySpin's table, after Stone (IAEA INDC(NDS)-0658 and 0650).", "lab_check": "For nuclei other than transition-metal guests' own, the method passed its check against 73 measured couplings of 45 centres: HSE06's median error in a coupling's size was 7%, with 65 within 30%. DD-PBE0's was 7%, r²SCAN's 10% and PBEsol's 19%. HSE06's median error in 16 measured quadrupole couplings' sizes was 8%, and 58 of 71 centres had the point group of their source's model. Signs weren't checked, and many of the measured values were read from abstracts or from others' tables. Another 8 measured centres have no finished calculation.", "known_error": "In tests in HSE06 on a few centres, the largest coupling of the atom with the most spin changed by up to 7% in a cell twice as large (5 centres, in SiC, AlN, Si₃N₄ and HfO₂), by up to 3% with a higher cutoff and finer grids (9 centres), and by under 1% when relaxed further (10). In the first two of those tests, weaker couplings changed by up to 11% and 6%. All of those were at the Γ point. For five more centres in smaller cells of InGaZnO₄, In₂O₃ and ZnO, three of them at a mean-value point, the higher cutoff and finer grids changed none by over 4%. In narrower gaps the spin reaches further, and the errors are larger: for Se⁺ in Si, in PBEsol, 512 sites on a mesh changed the nearest Si's coupling by about 20%, and a weaker one by over a factor of two. Each PAW file was tested on a few small radicals or free ions, against all-electron X2C in PySCF in the same functional, with the coupling's operator by our own code. Each isotope below has VASP's error in a for the worst test with s-like spin, and for the worst with pure p or d spin, whose a comes from polarisation alone, where there was such a test. Those errors are percentages of the all-electron HSE06 value, and a positive one lies on the side away from zero. With p or d spin, much of r²SCAN's and PBEsol's difference from HSE06 in a is this error in the core's treatment, so b and the atoms' spins compare the functionals more fairly. The field gradients weren't tested in that way. Quadrupole couplings of B, Zn, Ga, Ge and In may be somewhat off. Searching 61 defects again, with three times the random moves, found a lower state at 7 of their 183 stable charges (4%).", "definitions": "Couplings are for H = S·A·I, with the state's whole spin S, and include the sign of the isotope's magnetic moment. The isotropic part a is the contact term. The axial part b is half of the dipolar principal value of largest size, so an axial tensor has a + 2b along its axis and a − b across it. At g = 2, 28.0 MHz splits a line by 1 mT. Vzz is the electric field gradient's principal value of largest size, and η is |Vxx − Vyy|/|Vzz|. In the methods other than HSE06, b and Vzz are from the principal values whose axes lie nearest to HSE06's. An atom's spin is the net spin, in electrons, of all the space that is nearer to it than to any other atom, so a vacancy's is shared among its neighbours. The parts by angular momentum are those within its PAW sphere, which misses much of a diffuse orbital and can take in some of a neighbour's. Places are in Å from the defect's middle. They and the axes are in the Cartesian frame of the primitive cell below. A small v is a vacancy.", "structure_in_HSE06": {"in_words": "One Sb lies on a 6-fold site of Ge, with 6 O at 1.86 to 2.04 Å. A 6-fold site of Ge is empty, 2.69 Å from the Sb.", "atoms_as_element_x_y_z_spin": ["Sb 0.00 0.00 -1.35 0.00", "O 0.96 -0.95 -0.07 0.00", "O -0.96 0.96 -0.07 0.00", "O 0.91 -0.90 2.86 0.01", "O -1.40 -1.40 -1.51 0.00", "O 1.40 1.40 -1.51 0.00", "O 1.40 1.44 1.35 0.02", "O -1.42 -1.43 1.33 0.00", "O -0.86 0.86 -2.97 0.00", "O -1.02 0.82 2.90 0.88", "O 0.87 -0.86 -2.98 0.00"]}, "spin_on_all_atoms_by_element": {"HSE06": {"Ge": -0.02, "O": 1.02, "Sb": 0.0}, "DD-PBE0": {"Ge": -0.02, "O": 1.02, "Sb": 0.0}, "r²SCAN": {"Ge": -0.02, "O": 1.02, "Sb": 0.0}, "PBEsol": {"Ge": -0.02, "O": 1.02, "Sb": 0.0}}, "isotopes": {"¹²¹Sb": {"I": "5/2", "γ/2π_MHz/T": 10.255, "Q_barn": -0.543, "natural_abundance_percent": 57.21, "tests_on_radicals": {"with s-like spin": {"all_electron_a_in_HSE06_MHz": 2781, "VASP's_error_percent": {"HSE06": 3, "r²SCAN": -2, "PBEsol": 7}}, "with pure p spin": {"all_electron_a_in_HSE06_MHz": -213, "VASP's_error_percent": {"HSE06": 0, "r²SCAN": 128, "PBEsol": -37}}, "VASP's_error_in_b_in_HSE06_percent": 0}}, "¹⁷O": {"I": "5/2", "γ/2π_MHz/T": -5.774, "Q_barn": -0.0256, "natural_abundance_percent": 0.038, "tests_on_radicals": {"with s-like spin": {"all_electron_a_in_HSE06_MHz": -275, "VASP's_error_percent": {"HSE06": 3, "r²SCAN": 15, "PBEsol": 6}}, "with pure p spin": {"all_electron_a_in_HSE06_MHz": -58.8, "VASP's_error_percent": {"HSE06": 5, "r²SCAN": 69, "PBEsol": 19}}, "VASP's_error_in_b_in_HSE06_percent": 2}}, "⁷³Ge": {"I": "9/2", "γ/2π_MHz/T": -1.49, "Q_barn": -0.19, "natural_abundance_percent": 7.73, "tests_on_radicals": {"with s-like spin": {"all_electron_a_in_HSE06_MHz": -209, "VASP's_error_percent": {"HSE06": -3, "r²SCAN": -4, "PBEsol": 0}}, "with pure p spin": {"all_electron_a_in_HSE06_MHz": -60.2, "VASP's_error_percent": {"HSE06": -12, "r²SCAN": -18, "PBEsol": 1}}, "VASP's_error_in_b_in_HSE06_percent": -1}}}, "about_the_shells": "No symmetry was imposed on the runs. The approximate point group has those of the crystal's operations that keep the nearby atoms within 0.07 Å (0.2 Å in a flexible network, if its bonds match), and the main spins and their couplings within 15%, in HSE06 or on a mesh if one was run. Spins and tensors are averaged over it, since the supercell and its k-point often have less symmetry than the defect. Where they split like nuclei by more than that, the group found is too low. A shell is the nuclei of one element that lie about as far from the defect's middle and whose principal values match within about 5% of the largest, by symmetry or by chance. Its values are their mean, and its place, neighbours and axis are those of one of them. Only the defect's own atoms, those with the most spin and the most strongly coupled are given, and none that lies nearly as close to the defect's image in the next cell. The values are for one frozen structure, whose spin can be gathered on fewer atoms than ESR finds. A real centre that hops or tunnels between like distortions shows their average, and one on another of the host's sites may differ.", "approximate_point_group": "C1", "shells": [{"nucleus": "¹²¹Sb", "count": 1, "role": "the defect's own", "place_Å": "0.00 0.00 -1.35", "from_the_nearest_atom_with_the_most_spin_Å": 4.44, "neighbours": "6 O at 1.86 to 2.04 Å", "spin_on_each_atom": {"HSE06": 0.0, "DD-PBE0": 0.0, "r²SCAN": 0.0, "PBEsol": 0.0}, "isotropic_a_MHz": {"HSE06": -3.49, "DD-PBE0": -3.37, "r²SCAN": -6.8, "PBEsol": -11.1}, "axial_b_MHz": {"HSE06": 0.19, "DD-PBE0": 0.19, "r²SCAN": 0.18, "PBEsol": 0.19}, "principal_values_in_HSE06_MHz": [-3.77, -3.58, -3.11], "axis_of_b_in_HSE06": "-0.38 0.41 0.83", "quadrupole_coupling_eQVzz/h_MHz": {"HSE06": -160, "DD-PBE0": -160, "r²SCAN": -147, "PBEsol": -139}, "η_in_HSE06": 0.97}, {"nucleus": "¹⁷O", "count": 1, "role": "the one with the most spin in HSE06", "place_Å": "-1.02 0.82 2.90", "neighbours": "2 Ge at 1.91 Å", "spin_on_each_atom": {"HSE06": 0.88, "DD-PBE0": 0.88, "r²SCAN": 0.801, "PBEsol": 0.601}, "spin_in_its_sphere_in_HSE06": {"s": 0.014, "p": 0.71}, "isotropic_a_MHz": {"HSE06": -56.6, "DD-PBE0": -56.6, "r²SCAN": -103, "PBEsol": -23.4}, "core's_part_of_a_in_HSE06_MHz": 113, "axial_b_MHz": {"HSE06": -133, "DD-PBE0": -133, "r²SCAN": -122, "PBEsol": -89.4}, "principal_values_in_HSE06_MHz": [-322, 78.2, 74.0], "axis_of_b_in_HSE06": "0.73 0.28 -0.62", "quadrupole_coupling_eQVzz/h_MHz": {"HSE06": -13.4, "DD-PBE0": -13.4, "r²SCAN": -11.7, "PBEsol": -6.76}, "η_in_HSE06": 0.92}, {"nucleus": "¹⁷O", "count": 1, "place_Å": "-3.05 1.35 4.20", "from_the_nearest_atom_with_the_most_spin_Å": 2.47, "neighbours": "3 Ge at 1.88 to 1.93 Å", "spin_on_each_atom": {"HSE06": 0.071, "DD-PBE0": 0.071, "r²SCAN": 0.09, "PBEsol": 0.096}, "spin_in_its_sphere_in_HSE06": {"s": 0.003, "p": 0.065}, "isotropic_a_MHz": {"HSE06": -16.7, "DD-PBE0": -16.7, "r²SCAN": -19.8, "PBEsol": -10.6}, "core's_part_of_a_in_HSE06_MHz": 10.9, "axial_b_MHz": {"HSE06": -13.5, "DD-PBE0": -13.5, "r²SCAN": -16.5, "PBEsol": -16.2}, "principal_values_in_HSE06_MHz": [-43.8, -3.51, -2.79], "axis_of_b_in_HSE06": "0.79 -0.38 -0.48", "quadrupole_coupling_eQVzz/h_MHz": {"HSE06": 7.03, "DD-PBE0": 7.02, "r²SCAN": 6.51, "PBEsol": 6.25}, "η_in_HSE06": 0.08}, {"nucleus": "¹⁷O", "count": 1, "place_Å": "-1.35 -1.35 4.21", "from_the_nearest_atom_with_the_most_spin_Å": 2.56, "neighbours": "3 Ge at 1.86 to 1.92 Å", "spin_on_each_atom": {"HSE06": 0.019, "DD-PBE0": 0.019, "r²SCAN": 0.025, "PBEsol": 0.036}, "spin_in_its_sphere_in_HSE06": {"s": 0.001, "p": 0.018}, "isotropic_a_MHz": {"HSE06": -4.34, "DD-PBE0": -4.33, "r²SCAN": -3.94, "PBEsol": -0.89}, "core's_part_of_a_in_HSE06_MHz": 2.98, "axial_b_MHz": {"HSE06": -4.12, "DD-PBE0": -4.1, "r²SCAN": -5.09, "PBEsol": -6.4}, "principal_values_in_HSE06_MHz": [-12.6, -0.4, -0.05], "axis_of_b_in_HSE06": "-0.12 0.94 -0.31", "quadrupole_coupling_eQVzz/h_MHz": {"HSE06": 7.61, "DD-PBE0": 7.6, "r²SCAN": 7.28, "PBEsol": 6.92}, "η_in_HSE06": 0.09}, {"nucleus": "¹⁷O", "count": 1, "place_Å": "1.40 1.44 1.35", "from_the_nearest_atom_with_the_most_spin_Å": 2.94, "neighbours": "2 Ge at 1.77 to 1.78 Å", "spin_on_each_atom": {"HSE06": 0.016, "DD-PBE0": 0.016, "r²SCAN": 0.03, "PBEsol": 0.055}, "spin_in_its_sphere_in_HSE06": {"s": 0.001, "p": 0.014}, "isotropic_a_MHz": {"HSE06": -6.61, "DD-PBE0": -6.61, "r²SCAN": -8.91, "PBEsol": -4.45}, "core's_part_of_a_in_HSE06_MHz": 2.2, "axial_b_MHz": {"HSE06": -2.98, "DD-PBE0": -2.95, "r²SCAN": -5.13, "PBEsol": -8.47}, "principal_values_in_HSE06_MHz": [-12.6, -3.68, -3.59], "axis_of_b_in_HSE06": "0.96 0.06 -0.29", "quadrupole_coupling_eQVzz/h_MHz": {"HSE06": -6.96, "DD-PBE0": -6.97, "r²SCAN": -6.63, "PBEsol": -6.19}, "η_in_HSE06": 0.94}, {"nucleus": "⁷³Ge", "count": 1, "place_Å": "-2.25 2.28 2.77", "from_the_nearest_atom_with_the_most_spin_Å": 1.91, "neighbours": "6 O at 1.85 to 1.91 Å", "spin_on_each_atom": {"HSE06": -0.008, "DD-PBE0": -0.008, "r²SCAN": -0.009, "PBEsol": -0.006}, "spin_in_its_sphere_in_HSE06": {"s": -0.004, "p": -0.008, "d": -0.001}, "isotropic_a_MHz": {"HSE06": 11.8, "DD-PBE0": 11.7, "r²SCAN": 11.6, "PBEsol": 10.9}, "axial_b_MHz": {"HSE06": -0.23, "DD-PBE0": -0.23, "r²SCAN": -0.25, "PBEsol": -0.14}, "principal_values_in_HSE06_MHz": [12.2, 11.8, 11.4], "quadrupole_coupling_eQVzz/h_MHz": {"HSE06": 14.2, "DD-PBE0": 14.3, "r²SCAN": 12.3, "PBEsol": 10.6}, "η_in_HSE06": 0.36}, {"nucleus": "⁷³Ge", "count": 1, "place_Å": "0.09 -0.08 4.16", "from_the_nearest_atom_with_the_most_spin_Å": 1.91, "neighbours": "6 O at 1.74 to 1.96 Å", "spin_on_each_atom": {"HSE06": -0.007, "DD-PBE0": -0.007, "r²SCAN": -0.008, "PBEsol": -0.006}, "spin_in_its_sphere_in_HSE06": {"s": -0.004, "p": -0.008, "d": -0.001}, "isotropic_a_MHz": {"HSE06": 10.8, "DD-PBE0": 10.7, "r²SCAN": 11.6, "PBEsol": 11.8}, "axial_b_MHz": {"HSE06": 0.26, "DD-PBE0": 0.26, "r²SCAN": 0.28, "PBEsol": 0.19}, "principal_values_in_HSE06_MHz": [11.3, 10.6, 10.5], "axis_of_b_in_HSE06": "-0.61 0.67 -0.43", "quadrupole_coupling_eQVzz/h_MHz": {"HSE06": 37.2, "DD-PBE0": 37.2, "r²SCAN": 33.7, "PBEsol": 30.2}, "η_in_HSE06": 0.25}, {"nucleus": "⁷³Ge", "count": 1, "place_Å": "-2.17 2.19 5.64", "from_the_nearest_atom_with_the_most_spin_Å": 3.27, "neighbours": "6 O at 1.87 to 1.94 Å", "spin_on_each_atom": {"HSE06": -0.001, "DD-PBE0": -0.001, "r²SCAN": -0.001, "PBEsol": -0.001}, "spin_in_its_sphere_in_HSE06": {"p": -0.001}, "isotropic_a_MHz": {"HSE06": 1.43, "DD-PBE0": 1.42, "r²SCAN": 1.89, "PBEsol": 1.71}, "axial_b_MHz": {"HSE06": -0.08, "DD-PBE0": -0.08, "r²SCAN": -0.08, "PBEsol": -0.06}, "principal_values_in_HSE06_MHz": [1.53, 1.48, 1.27], "axis_of_b_in_HSE06": "-0.53 0.34 0.78", "quadrupole_coupling_eQVzz/h_MHz": {"HSE06": 17.8, "DD-PBE0": 17.8, "r²SCAN": 16.4, "PBEsol": 16.1}, "η_in_HSE06": 0.77}], "agreement_between_methods": {"about": "Each is against HSE06. The overlap is 1 − Σ|s − s′|/Σ(|s| + |s′|) over all atoms, and is 1 where their spins are the same. The counts and the mean are over the shells above that have a principal value of 5 MHz or more in HSE06, and the mean is of the changes' sizes, in the principal value whose axis lies nearest to that of HSE06's largest. DD-PBE0 has nearly HSE06's share of exact exchange in this host, so their agreement is little test.", "DD-PBE0": {"overlap_of_the_atoms'_spins": 1.0, "shells_with_the_same_sign_of_a": "6 of 6", "same_strongest_shell": true, "mean_change_in_the_largest_principal_value_percent": 0}, "r²SCAN": {"overlap_of_the_atoms'_spins": 0.92, "shells_with_the_same_sign_of_a": "6 of 6", "same_strongest_shell": true, "mean_change_in_the_largest_principal_value_percent": 17}, "PBEsol": {"overlap_of_the_atoms'_spins": 0.73, "shells_with_the_same_sign_of_a": "6 of 6", "same_strongest_shell": true, "mean_change_in_the_largest_principal_value_percent": 22}}, "host_crystal": {"space_group": "P4_2/mnm", "primitive_cell_Å": ["0.0000 0.0000 2.8701", "4.4116 0.0000 0.0000", "0.0000 4.4116 0.0000"], "supercell_matrix": [[3, 0, 2], [-3, 2, 0], [-3, 0, 2]], "nearest_image_Å": 12.3}, "run_times": ["a rough start in PBEsol or PBEsol+U, an HSE06 relaxation, and the couplings in HSE06 and then in the three other methods, in VASP (143 atoms): 7,511 s on 16 vCPUs (AMD EPYC)."]}